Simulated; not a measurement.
{"formula": "Sr2MgMoO6", "space_group": "I4/m", "property": "surface energy and band edges", "of": {"face": "(0 0 1)", "terminations": ["Sr2O2, with MgMoO4 at 1.99 Å beneath it as cut", "MgMoO4, with Sr2O2 at 1.99 Å beneath it as cut"]}, "method": {"name": "r²SCAN on a slab, with HSE06 for the band edges that are marked so", "program": "dft", "known_error": "In our tests on ten faces, ionisation energies were on average 0.4 eV off in HSE06 and 0.8 in r²SCAN, and up to 1.1 and 1.7 too low (MgO), and seven faces' affinities 0.3 and 0.4 eV off on average, and up to 0.9 and 1.2; the surface energy is untested."}, "notes": ["The band edges are the crystal's own, and leave out the face's states in the gap, which either side may hold.", "The cut breaks 25.9 Sr–O (2.61 to 3.00 Å), 3.2 Mg–O (2.06 Å) and 3.2 Mo–O (1.92 Å) bonds per nm², for the two new faces together.", "The slab's two sides differ, so its energy and stress are their means, and any pair of numbers is in the order of the terminations.", "The slab is bare and stoichiometric. A learned potential (PET-OMat) chose its cut and starting positions, from which r²SCAN relaxed it, with its middle held. A reconstruction may have been missed.", "The remaining notes are on the crystal's structure and ground state.", "A measured crystal that otherwise matches it is reported with a distortion to a lower symmetry, which the calculated one lacks.", "The gap in r²SCAN is typically 20 to 30% too narrow, by our tests."], "structure": {"cell": {"a": 5.559, "c": 7.959}, "sites": [["Sr", "4d", 0, 0.5, 0.25], ["Mg", "2a", 0, 0, 0], ["Mo", "2b", 0, 0, 0.5], ["O", "4e", 0, 0, 0.259], ["O", "8h", 0.2239, 0.2945, 0]], "relaxed_in": "r²SCAN", "starting_structure": "a measured one from the Crystallography Open Database", "slab": {"atoms": 50, "thickness_A": 19.9, "surface_cell": {"a": 5.56, "b": 5.56, "gamma": 90.0}}}, "values": {"mean_surface_energy_J_per_m2": 1.24, "ionisation_energy_eV": [4.69, 6.36], "electron_affinity_eV": [2.13, 3.79], "ionisation_energy_hse06_eV": [5.38, 7.05], "electron_affinity_hse06_eV": [1.83, 3.5], "filled_surface_states_above_valence_top_eV": 0.76, "mean_tensile_surface_stress_averaged_over_directions_N_per_m": 1.5, "outer_atoms_move_out_from_slab_middle_A": [{"O": 0.04, "Sr": -0.13}, {"O": -0.02, "Mg": 0.01, "Mo": -0.21}]}, "ground_state": {"method": "r²SCAN", "program": "dft", "energy_above_hull_meV_per_atom": 0, "magnetic_order": "none"}, "notes_on_the_results": {"notes": ["The remaining notes are on the crystal's structure and ground state.", "The crystal's relaxation began in space group P-1 with 10 atoms in the primitive cell, and ended within 0.03 Å of the higher symmetry of space group I4/m."]}, "run_times": {"this_property": ["The learned potential PET-OMat, first guess at the structure, which DFT may not use (10 atoms): 9 s on 4 vCPUs (AMD EPYC).", "The learned potential PET-OMat, screening and relaxations of candidate slabs, 3 runs (at most 128 atoms): from 1.9 min (1 face) to 8.7 min (12 faces) on 16 vCPUs (AMD EPYC), summing to 13 min.", "r²SCAN relaxation in a fixed cell, 6 runs (cell with vacuum): from 42 s (30 atoms, 9 k-points, 6 steps) to 7.1 min (100 atoms, 6 k-points, 10 steps) on 16 vCPUs (AMD EPYC), summing to 19 min.", "r²SCAN single point, 10 runs: from 9 s (20 atoms, 72 k-points) to 3.1 min (100 atoms, 12 k-points, cell with vacuum) on 16 vCPUs, summing to 8.0 min.", "r²SCAN single point, 3 runs: from 12 s (10 atoms, 108 k-points) to 49 s (30 atoms, 9 k-points, cell with vacuum) on 4 vCPUs (AMD EPYC), summing to 77 s.", "r²SCAN single point with band energies, 3 runs (cell with vacuum): from 78 s (60 atoms, 12 k-points, bands at 29 k-points) to 4.6 min (50 atoms, 16 k-points, bands at 38 k-points) on 16 vCPUs (AMD EPYC), summing to 8.9 min.", "r²SCAN single point with band energies, 2 runs (10 atoms, bands at 1 k-point): 12 s (60 k-points) and 13 s (4×4×4 k-mesh) on 4 vCPUs (AMD EPYC).", "HSE06 single point with band energies (10 atoms, 4×4×4 k-mesh, bands at 1 k-point): 25 s on 16 vCPUs (AMD EPYC).", "HSE06 single point, 3 runs (cell with vacuum): from 6.2 min (30 atoms, 9 k-points) to 40 min (60 atoms, 6 k-points) on 16 vCPUs, summing to 56 min.", "Together these used 28 vCPU-hours.", "These runs were for 3 cuts of its faces together."]}}